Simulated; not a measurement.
{"series": "recombinative desorption, as the strain changes (reaction: H* + H* → H₂(g); crystal: Si₀.₇₅Ge₀.₂₅; face: (001)-2×1; cover of the other sites: H; at neighbouring atoms of two dimers in one row (Si–H and Si–H))", "what_changes": "the strain", "about": "These values are gathered from the members' own records, and the series may have further members that aren't given here. A pair of members is compared in the methods that have both. The methods disagree on it if two put it in opposite orders, each by more than any stated margin, and it's otherwise too close to tell if one is within that margin. Signs are counted likewise. A percentage is null where the mean size is within the margin. Agreement between methods doesn't show that they're right.", "quantities": [{"quantity": "the barrier from the lowest earlier minimum on the surface to the saddle, in eV", "methods_and_checks": ["Plane-wave PAW DFT on slabs in the DFT code, with no zero-point terms. A learned potential proposed the structures, r²SCAN+rVV10 converged them, and any other method is a single point on those. This sort of step missed our check against measurements. Against 6 measured barriers to the desorption of H₂ from Si, Ge and diamond, and of HCl and HBr from Ge, with zero-point terms added and the lowest of our mechanisms for each, r²SCAN+rVV10 was off by 0.33 eV on average (15% of their mean size), and too high in 4. On the same structures the error was 0.34 eV (15%) in HSE06-D3(BJ), 0.43 eV (19%) in rev-vdW-DF2, 0.49 eV (21%) in RPBE. Of 8 differences over 0.3 eV between those cases, r²SCAN+rVV10 had the right sign in 8, and was off by 0.63 eV (39%) on average. Most of the references rest on desorption peaks with an assumed prefactor, and are uncertain by about 15%. The largest misses, on diamond, are each for one mechanism. RPBE has no dispersion term, so can put a state that dispersion binds, as it does a large adsorbed molecule, far too high. The methods' agreement is therefore also counted without it."], "members": [{"member": "that of growth on Si", "r²SCAN+rVV10": 2.35, "HSE06-D3(BJ)": 2.32, "rev-vdW-DF2": 2.1, "RPBE": 2.14, "ωB97M-V": 2.83}, {"member": "none", "r²SCAN+rVV10": 2.35, "HSE06-D3(BJ)": 2.32, "rev-vdW-DF2": 2.09, "RPBE": 2.13, "ωB97M-V": 2.84}], "agreement": {"margin": 0.03, "all methods but RPBE": {"on_each_member's_sign": {"agree": 2, "disagree": 0}, "on_each_pair's_order": {"agree": 0, "disagree": 0, "too_close_to_tell": 1}}, "all methods": {"on_each_member's_sign": {"agree": 2, "disagree": 0}, "on_each_pair's_order": {"agree": 0, "disagree": 0, "too_close_to_tell": 1}}, "HSE06-D3(BJ) against r²SCAN+rVV10": {"on_each_member's_sign": {"agree": 2, "disagree": 0}, "on_each_pair's_order": {"agree": 0, "disagree": 0, "too_close_to_tell": 1}, "mean_difference": -0.03, "mean_absolute_difference_as_percent_of_the_mean_size": 1.3, "mean_absolute_difference_in_changes_between_members_as_percent_of_their_mean_size": null}, "rev-vdW-DF2 against r²SCAN+rVV10": {"on_each_member's_sign": {"agree": 2, "disagree": 0}, "on_each_pair's_order": {"agree": 0, "disagree": 0, "too_close_to_tell": 1}, "mean_difference": -0.255, "mean_absolute_difference_as_percent_of_the_mean_size": 10.9, "mean_absolute_difference_in_changes_between_members_as_percent_of_their_mean_size": null}, "ωB97M-V against r²SCAN+rVV10": {"on_each_member's_sign": {"agree": 2, "disagree": 0}, "on_each_pair's_order": {"agree": 0, "disagree": 0, "too_close_to_tell": 1}, "mean_difference": 0.485, "mean_absolute_difference_as_percent_of_the_mean_size": 20.6, "mean_absolute_difference_in_changes_between_members_as_percent_of_their_mean_size": null}, "RPBE against r²SCAN+rVV10": {"on_each_member's_sign": {"agree": 2, "disagree": 0}, "on_each_pair's_order": {"agree": 0, "disagree": 0, "too_close_to_tell": 1}, "mean_difference": -0.215, "mean_absolute_difference_as_percent_of_the_mean_size": 9.1, "mean_absolute_difference_in_changes_between_members_as_percent_of_their_mean_size": null}}}, {"quantity": "the largest rise on the whole way from the reactants to the products, any desorption included, in eV", "methods_and_checks": ["Plane-wave PAW DFT on slabs in the DFT code, with no zero-point terms. A learned potential proposed the structures, r²SCAN+rVV10 converged them, and any other method is a single point on those. This sort of step missed our check against measurements. Against 6 measured barriers to the desorption of H₂ from Si, Ge and diamond, and of HCl and HBr from Ge, with zero-point terms added and the lowest of our mechanisms for each, r²SCAN+rVV10 was off by 0.33 eV on average (15% of their mean size), and too high in 4. On the same structures the error was 0.34 eV (15%) in HSE06-D3(BJ), 0.43 eV (19%) in rev-vdW-DF2, 0.49 eV (21%) in RPBE. Of 8 differences over 0.3 eV between those cases, r²SCAN+rVV10 had the right sign in 8, and was off by 0.63 eV (39%) on average. Most of the references rest on desorption peaks with an assumed prefactor, and are uncertain by about 15%. The largest misses, on diamond, are each for one mechanism. RPBE has no dispersion term, so can put a state that dispersion binds, as it does a large adsorbed molecule, far too high. The methods' agreement is therefore also counted without it."], "members": [{"member": "that of growth on Si", "r²SCAN+rVV10": 2.35, "HSE06-D3(BJ)": 2.37, "rev-vdW-DF2": 2.27, "RPBE": 2.14, "ωB97M-V": 2.83}, {"member": "none", "r²SCAN+rVV10": 2.35, "HSE06-D3(BJ)": 2.35, "rev-vdW-DF2": 2.25, "RPBE": 2.14, "ωB97M-V": 2.84}], "agreement": {"margin": 0.03, "all methods but RPBE": {"on_each_member's_sign": {"agree": 2, "disagree": 0}, "on_each_pair's_order": {"agree": 0, "disagree": 0, "too_close_to_tell": 1}}, "all methods": {"on_each_member's_sign": {"agree": 2, "disagree": 0}, "on_each_pair's_order": {"agree": 0, "disagree": 0, "too_close_to_tell": 1}}, "HSE06-D3(BJ) against r²SCAN+rVV10": {"on_each_member's_sign": {"agree": 2, "disagree": 0}, "on_each_pair's_order": {"agree": 0, "disagree": 0, "too_close_to_tell": 1}, "mean_difference": 0.01, "mean_absolute_difference_as_percent_of_the_mean_size": 0.4, "mean_absolute_difference_in_changes_between_members_as_percent_of_their_mean_size": null}, "rev-vdW-DF2 against r²SCAN+rVV10": {"on_each_member's_sign": {"agree": 2, "disagree": 0}, "on_each_pair's_order": {"agree": 0, "disagree": 0, "too_close_to_tell": 1}, "mean_difference": -0.09, "mean_absolute_difference_as_percent_of_the_mean_size": 3.8, "mean_absolute_difference_in_changes_between_members_as_percent_of_their_mean_size": null}, "ωB97M-V against r²SCAN+rVV10": {"on_each_member's_sign": {"agree": 2, "disagree": 0}, "on_each_pair's_order": {"agree": 0, "disagree": 0, "too_close_to_tell": 1}, "mean_difference": 0.485, "mean_absolute_difference_as_percent_of_the_mean_size": 20.6, "mean_absolute_difference_in_changes_between_members_as_percent_of_their_mean_size": null}, "RPBE against r²SCAN+rVV10": {"on_each_member's_sign": {"agree": 2, "disagree": 0}, "on_each_pair's_order": {"agree": 0, "disagree": 0, "too_close_to_tell": 1}, "mean_difference": -0.21, "mean_absolute_difference_as_percent_of_the_mean_size": 8.9, "mean_absolute_difference_in_changes_between_members_as_percent_of_their_mean_size": null}}}, {"quantity": "the reaction energy, in eV", "methods_and_checks": ["Plane-wave PAW DFT on slabs in the DFT code, with no zero-point terms. A learned potential proposed the structures, r²SCAN+rVV10 converged them, and any other method is a single point on those. This sort of step missed our check against measurements. Against 6 measured barriers to the desorption of H₂ from Si, Ge and diamond, and of HCl and HBr from Ge, with zero-point terms added and the lowest of our mechanisms for each, r²SCAN+rVV10 was off by 0.33 eV on average (15% of their mean size), and too high in 4. On the same structures the error was 0.34 eV (15%) in HSE06-D3(BJ), 0.43 eV (19%) in rev-vdW-DF2, 0.49 eV (21%) in RPBE. Of 8 differences over 0.3 eV between those cases, r²SCAN+rVV10 had the right sign in 8, and was off by 0.63 eV (39%) on average. Most of the references rest on desorption peaks with an assumed prefactor, and are uncertain by about 15%. The largest misses, on diamond, are each for one mechanism. RPBE has no dispersion term, so can put a state that dispersion binds, as it does a large adsorbed molecule, far too high. The methods' agreement is therefore also counted without it."], "members": [{"member": "that of growth on Si", "r²SCAN+rVV10": 2.34, "HSE06-D3(BJ)": 2.37, "rev-vdW-DF2": 2.27, "RPBE": 2.12, "ωB97M-V": 2.75}, {"member": "none", "r²SCAN+rVV10": 2.33, "HSE06-D3(BJ)": 2.35, "rev-vdW-DF2": 2.25, "RPBE": 2.1, "ωB97M-V": 2.73}], "agreement": {"margin": 0.03, "all methods but RPBE": {"on_each_member's_sign": {"agree": 2, "disagree": 0}, "on_each_pair's_order": {"agree": 0, "disagree": 0, "too_close_to_tell": 1}}, "all methods": {"on_each_member's_sign": {"agree": 2, "disagree": 0}, "on_each_pair's_order": {"agree": 0, "disagree": 0, "too_close_to_tell": 1}}, "HSE06-D3(BJ) against r²SCAN+rVV10": {"on_each_member's_sign": {"agree": 2, "disagree": 0}, "on_each_pair's_order": {"agree": 0, "disagree": 0, "too_close_to_tell": 1}, "mean_difference": 0.025, "mean_absolute_difference_as_percent_of_the_mean_size": 1.1, "mean_absolute_difference_in_changes_between_members_as_percent_of_their_mean_size": null}, "rev-vdW-DF2 against r²SCAN+rVV10": {"on_each_member's_sign": {"agree": 2, "disagree": 0}, "on_each_pair's_order": {"agree": 0, "disagree": 0, "too_close_to_tell": 1}, "mean_difference": -0.075, "mean_absolute_difference_as_percent_of_the_mean_size": 3.2, "mean_absolute_difference_in_changes_between_members_as_percent_of_their_mean_size": null}, "ωB97M-V against r²SCAN+rVV10": {"on_each_member's_sign": {"agree": 2, "disagree": 0}, "on_each_pair's_order": {"agree": 0, "disagree": 0, "too_close_to_tell": 1}, "mean_difference": 0.405, "mean_absolute_difference_as_percent_of_the_mean_size": 17.3, "mean_absolute_difference_in_changes_between_members_as_percent_of_their_mean_size": null}, "RPBE against r²SCAN+rVV10": {"on_each_member's_sign": {"agree": 2, "disagree": 0}, "on_each_pair's_order": {"agree": 0, "disagree": 0, "too_close_to_tell": 1}, "mean_difference": -0.225, "mean_absolute_difference_as_percent_of_the_mean_size": 9.6, "mean_absolute_difference_in_changes_between_members_as_percent_of_their_mean_size": null}}}]}